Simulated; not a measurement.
{"formula": "RbSc5Te8", "space_group": "C2/m", "property": "relaxed structure and formation energy", "method": {"name": "r²SCAN+rVV10", "program": "dft", "known_error": "On compounds with a large volume per atom in our tests, it missed measured formation enthalpies by 0.06 eV per atom and volumes by 1.7% on average. Its competing phases and elements may have used any of our builds. Put on one zero, their energies agreed within 0.13 meV per atom in nine of ten, but about one magnetic run in fifty ended in another state."}, "notes": ["A learned potential took the relaxation's first steps, and DFT finished it. No distortion of lower symmetry was looked for, except any that an order of spins or orbitals brings, so the crystal may be unstable against one.", "The values with spin–orbit coupling rest on a further run, with no atom moved. All the others leave it out.", "The hull is built from a list of measured and predicted phases of these elements, in the same method. Most of those were relaxed by a learned potential and then loosely by DFT, which in a few left the potential's cell as it was.", "In our tests the cohesive energies of 22 transition metals missed by 0.4 eV per atom on average, and a compound carries its elements' errors in proportion.", "A label such as Sc1 counts that element's sites, in the structure's order.", "The formation energy is relative to bcc Rb, hcp Sc (ferromagnetic in r²SCAN+rVV10, unlike the real metal; the moments lower that metal by about 40 meV per Sc atom) and trigonal Te.", "Our list of phases has no other structure of this formula, so none was compared.", "Without spin–orbit coupling, a narrow gap in r²SCAN+rVV10 of a compound of Sb, Te, Hg or Tl can be too wide as well as too narrow.", "With spin–orbit coupling a gap in r²SCAN+rVV10 is usually too narrow, so it needn't be nearer the real one than the gap without."], "caution": "Some of these results are doubtful; see the notes after them.", "values": {"formation_energy_eV_per_atom": -1.468, "energy_above_hull_meV_per_atom": 0, "cohesive_energy_eV_per_atom": 4.46, "band_gap_eV": 0.59, "gap_is_direct": false, "least_direct_gap_eV": 0.76, "density_g_per_cm3": 5.03, "volume_Å3_per_atom": 31.38, "magnetic_order": "none", "formation_energy_with_spin_orbit_eV_per_atom": -1.46, "band_gap_with_spin_orbit_eV": 0.34, "least_direct_gap_with_spin_orbit_eV": 0.54, "dimensions_of_bonding": 3, "is_polar": false, "nearest_neighbours_Å": {"Sc–Te": 2.86, "Rb–Te": 3.87}, "neighbours": {"Rb": "10 Te (4 at 3.87, 4 at 4.07 and 2 at 4.12 Å)", "Sc1": "6 Te (4 at 2.90 and 2 at 2.93 Å) [ScTe₆ octahedron]", "Sc2 and Sc3": "6 Te at 2.86 to 3.04 Å and 1 Sc at 3.66 Å [ScTe₆ octahedron, angles 84 to 95°]", "Te1": "4 Sc (3 at 2.90 and 1 at 2.93 Å) and 1 Rb at 4.12 Å", "Te2": "5 Sc (1 at 2.94, 2 at 3.01 and 2 at 3.04 Å)", "Te3 and Te4": "3 Sc at 2.86 to 2.93 Å and 2 Rb at 3.87 to 4.07 Å"}, "lowest_mixture_of_other_formulas": [{"formula": "RbSc3Te5", "space_group": "C2/m", "share_of_atoms": 0.643, "formation_energy_eV_per_atom": -1.473, "structure_is_by_analogy": true}, {"formula": "Sc2Te3", "space_group": "Fddd", "share_of_atoms": 0.357, "formation_energy_eV_per_atom": -1.442, "structure_is_from": "the Materials Project"}], "energy_above_that_mixture_meV_per_atom": -6}, "structure": {"cell": {"a": 21.342, "b": 4.149, "c": 10.239, "beta": 104.3}, "sites": [["Rb", "2a", 0, 0, 0], ["Sc", "2d", 0, 0.5, 0.5], ["Sc", "4i", 0.1557, 0, 0.4766], ["Sc", "4i", 0.2052, 0, 0.845], ["Te", "4i", 0.0749, 0, 0.6659], ["Te", "4i", 0.2623, 0, 0.3415], ["Te", "4i", 0.3361, 0, 0.0015], ["Te", "4i", 0.4156, 0, 0.6865]], "relaxed_in": "r²SCAN+rVV10", "before_relaxation": {"source": "a calculated one from the Materials Project", "space_group": "C2/m", "cell": {"a": 21.527, "b": 4.186, "c": 10.343, "beta": 104.42}, "sites": [["Rb", "2a", 0, 0, 0], ["Sc", "2d", 0, 0.5, 0.5], ["Sc", "4i", 0.1561, 0, 0.4764], ["Sc", "4i", 0.205, 0, 0.8442], ["Te", "4i", 0.0753, 0, 0.6639], ["Te", "4i", 0.2624, 0, 0.3421], ["Te", "4i", 0.3349, 0, 0.003], ["Te", "4i", 0.4154, 0, 0.6838]]}}, "notes_on_the_results": {"notes": ["With a gap as narrow as this crystal's, r²SCAN+rVV10 can put the wrong valley lowest, as it does in Ge.", "Through its 6 Te, Sc1 shares edges with 6 Sc, and corners with 4 Sc (Sc–Te–Sc 132°). Through its 6 Te, Sc2 shares a face with 1 Sc, edges with 6 Sc, and corners with 4 Sc (Sc–Te–Sc 129 to 132°). Through its 6 Te, Sc3 shares a face with 1 Sc, edges with 4 Sc, and corners with 6 Sc (Sc–Te–Sc 129 to 132°). That count leaves out Rb.", "The relaxed crystal is itself among the listed phases, one from the Materials Project, and the Materials Project or the COD lists a sample in its space group.", "No moments survive from a start with parallel spins.", "The band gap is indirect, from Γ to the zone-boundary point k = (0.5, 0.5, −0.5). The least direct gap lies at a point near k = (0.18, 0, −0.01). Here k is in the reciprocal axes of the conventional cell."]}, "run_times": {"relaxation_and_ground_state": ["r²SCAN+rVV10 single point, 3 runs (14 atoms): from 10 s (36 k-points) to 40 s (108 k-points) on 4 vCPUs (Intel Xeon), summing to 73 s.", "r²SCAN+rVV10 single point (14 atoms, 120 k-points): 8 s on 16 vCPUs (AMD EPYC).", "r²SCAN+rVV10 relaxation (14 atoms, 60 k-points, 5 steps): 11 s on 16 vCPUs (AMD EPYC).", "r²SCAN+rVV10 single point with band energies, 3 runs (14 atoms, 60 k-points): from 17 s (bands at 22 k-points) to 40 s (bands at 131 k-points) on 4 vCPUs, summing to 80 s.", "r²SCAN+rVV10+SOC single point with band energies, 2 runs (14 atoms, 36 k-points): 14 s (bands at 11 k-points) and 29 s (with a search for the band edges over many further k-points) on 16 vCPUs (AMD EPYC).", "Together these used 27 vCPU-minutes."]}}